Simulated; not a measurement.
{"formula": "Ce3ReN6", "space_group": "Cmc2_1", "property": "orbital make-up of the electronic states", "method": {"name": "r²SCAN, with Löwdin's projections of the states", "program": "our DFT code", "known_error": "In our tests on 61 crystals, our DFT code and VASP agreed within 0.05 eV on a centre and 1 point on a share nine times in ten, but another choice of orbitals often changes a share by 10 to 60% of itself, and typically moves a centre by 0.1 eV, or by 0.3 for an early metal's d and 0.7 for a metal's p."}, "notes": ["Our DFT code projects the states on free atoms' orbitals, made orthogonal by Löwdin's method, and our own script averages over energy, so counts and shares are approximate.", "A shell's centre is the mean energy of the middle 80% of its filled states, over all its element's atoms, and its marks are the means around their 10% and 90% points. Its count includes its share of the bonds, so a formally empty shell has one too.", "What a shell has below the lowest energy that is counted, as in the 2s bands of N, O and F, is left out, so its count can be short.", "Energies are from the Fermi level, and states are counted down to −12 eV. A shell may have gaps between its marks, so its centre is a mean and needn't be a level. Weight in a distant band can pull a mark far out, and the centre too.", "Densities of states are of both spins, and are converged to about 5%, except beside narrow peaks and in dips. Those at the Fermi level are averaged over about 0.1 eV, so beside a steep edge they take in its tail.", "Most metals' empty p shells aren't projected on, so their neighbours' counts and shares take in part of that weight.", "The d shell of Ce is wide enough to take in part of the neighbours' states, so its weight in the filled states and at the Fermi level can be too high.", "These states are calculated without spin–orbit coupling, which would split Ce 4f and Re 5d.", "The remaining notes are on the crystal's structure and ground state.", "r²SCAN leaves the 4f electron of trivalent Ce at the Fermi level, which can make an insulator a metal. A partly filled 4f shell has several states in r²SCAN, and a calculation can end in one that is up to 0.1 eV per atom above the lowest.", "r²SCAN can give a metal moments that are too large, or that the real one lacks, and can choose the wrong order."], "caution": "The crystal's structure or ground state is in some doubt; see the notes after the results.", "values": {"filled_shells": {"Ce 5d": {"electrons_per_atom": 1.5, "centre_eV": -3.77, "lower_mark_eV": -5.9, "upper_mark_eV": -2.4}, "Ce 4f": {"electrons_per_atom": 1.0, "centre_eV": -1.71, "lower_mark_eV": -3.4, "upper_mark_eV": -0.1}, "Re 5d": {"electrons_per_atom": 4.2, "centre_eV": -6.02, "lower_mark_eV": -6.4, "upper_mark_eV": -4.8}, "N 2p": {"electrons_per_atom": 3.8, "centre_eV": -3.65, "lower_mark_eV": -6.1, "upper_mark_eV": -2.1}}, "states_at_the_fermi_level_per_eV_per_atom": 0.65, "mean_states_per_eV_per_atom_in_ranges_from_the_fermi_level": {"−1.5 to 0 eV": 0.068, "−0.3 to 0 eV": 0.34, "0 to 0.3 eV": 1.84, "0 to 1.5 eV": 2.6}, "shares_at_the_fermi_level_percent": {"Ce 4f": 95, "N 2p": 2, "Re 5d": 1, "Ce 5d": 1}, "states_at_the_fermi_level_per_eV_per_atom_of_its_element": {"Ce 5d": 0.026, "Ce 4f": 2.05, "Re 5d": 0.092, "N 2p": 0.017}}, "structure": {"cell": {"a": 9.259, "b": 11.812, "c": 5.625}, "sites": [["Ce", "4a", 0, 0.0981, 0], ["Ce", "8b", 0.2011, 0.3985, 0.0232], ["Re", "4a", 0, 0.304, 0.5731], ["N", "4a", 0, 0.2877, 0.2503], ["N", "4a", 0, 0.4486, 0.6796], ["N", "8b", 0.1522, 0.241, 0.7245], ["N", "8b", 0.1561, 0.0079, 0.2657]], "relaxed_in": "r²SCAN", "starting_structure": "a calculated one from the Alexandria database"}, "ground_state": {"method": "r²SCAN", "program": "our DFT code", "energy_above_hull_meV_per_atom": 0, "magnetic_order": "ferromagnetic", "kind_of_order_is_decided_in_this_method": false}, "notes_on_the_results": {"notes": ["Within 1.5 eV of the Fermi level the density of states, per eV and atom and averaged over about 0.1 eV, is highest (3.66) at +0.35 eV. It stays above half of that from +0.18 to +1.43 eV. Unaveraged, it is under 0.002, as in a gap or a very light band, from about −1.50 to −0.20 eV.", "The remaining notes are on the crystal's structure and ground state.", "The magnetic order is undecided, since the lowest states are too close to rank with confidence.", "Spin–orbit coupling takes the ground state's density of states at the Fermi level from 0.65 to 0.87 per eV per atom. So large a change may come from a sharp peak, and is then unreliable."]}, "run_times": {"this_property": ["Our DFT code, r²SCAN single point with density of states (20 atoms, 175 k-points, 972-point k-mesh for the density of states, spin-polarised): 3.2 min on 16 vCPUs (AMD EPYC)."]}}